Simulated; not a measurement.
{"formula": "Ba3SiO5", "space_group": "I4/mcm", "property": "Seebeck coefficient against doping and temperature", "of": {"carriers": "electrons"}, "method": {"name": "Boltzmann equation at a constant relaxation time, on r²SCAN's bands with spin–orbit coupling", "program": "The DFT code and BoltzTraP2 26.3.1", "known_error": "In our only tests with gaps over 1 eV in r²SCAN, on three oxides and TiCoSb, whose gaps reach 2.2 eV, it fell short of all 14 measured coefficients, typically by a third."}, "notes": ["BoltzTraP2 interpolated the bands from 340 k-points that symmetry leaves distinct, and misses further points near the edges by about 1 meV.", "Each mass is that of one parabolic band with as many electrons and the same conductivity or Seebeck coefficient.", "The values without an axis are for grains of all orientations side by side.", "While one sign of carrier conducts, the coefficient depends on how the relaxation time changes with energy, and not on its length. The second set of values has scattering in proportion to the density of states, which in doped crystals missed measurements by more, nearly always falling short, and sometimes had the wrong sign.", "The highest power factor is sought among the dopings of 10¹⁷ to 10²¹ per cm³ that give the coefficient the carriers' own sign, and leave the Fermi level within 0.5 eV of the gap.", "Doping only moves the Fermi level in the static crystal's bands, which is crude at 10²¹ per cm³. Phonon drag and polarons are left out, and whether the crystal can be so doped or so heated isn't calculated.", "The remaining notes are on the crystal's structure and ground state.", "The gap in r²SCAN is typically 20 to 30% too narrow, by our tests."], "values": {"net_doping_per_cm3": [1e+18, 1e+19, 1e+20, 1e+21], "seebeck_coefficient_microvolt_per_K": {"300 K": [-662, -464, -272, -97], "600 K": [-735, -537, -339, -141], "900 K": [-762, -564, -365, -164]}, "seebeck_coefficient_with_scattering_by_density_of_states_microvolt_per_K": {"300 K": [-592, -396, -215, -99], "600 K": [-713, -515, -321, -142], "900 K": [-753, -555, -357, -161]}, "seebeck_coefficient_by_axis_microvolt_per_K": {"a": {"300 K": [-669, -472, -282, -109], "600 K": [-750, -552, -354, -156], "900 K": [-780, -581, -383, -181]}, "c": {"300 K": [-660, -462, -270, -93], "600 K": [-730, -532, -334, -137], "900 K": [-757, -558, -360, -157]}}, "conductivity_over_relaxation_time_1e18_per_ohm_m_s": {"300 K": [0.016, 0.16, 1.5, 15], "600 K": [0.015, 0.15, 1.5, 15], "900 K": [0.015, 0.15, 1.5, 14]}, "conductivity_over_relaxation_time_by_axis_1e18_per_ohm_m_s": {"a": {"300 K": [0.0048, 0.048, 0.48, 5.3], "600 K": [0.0052, 0.052, 0.53, 5.6], "900 K": [0.0055, 0.055, 0.55, 5.6]}, "c": {"300 K": [0.037, 0.37, 3.7, 36], "600 K": [0.035, 0.35, 3.5, 34], "900 K": [0.033, 0.33, 3.3, 32]}}, "fermi_level_above_the_conduction_band_bottom_eV": {"300 K": [-0.13, -0.07, 0.0, 0.1], "600 K": [-0.31, -0.19, -0.07, 0.08], "900 K": [-0.52, -0.34, -0.15, 0.06]}, "conductivity_mass_in_electron_masses": {"300 K": [1.8, 1.8, 1.8, 1.8], "600 K": [1.8, 1.8, 1.8, 1.9], "900 K": [1.9, 1.9, 1.9, 2.0]}, "seebeck_mass_in_electron_masses": {"300 K": [3.7, 3.7, 3.8, 3.5], "600 K": [3.2, 3.2, 3.2, 2.8], "900 K": [2.7, 2.7, 2.6, 2.3]}, "highest_power_factor_over_relaxation_time_1e10_W_per_m_K2_s": {"300 K": 17, "600 K": 32, "900 K": 39}, "doping_at_that_power_factor_per_cm3": {"300 K": 5e+20, "600 K": 7e+20, "900 K": 8e+20}, "seebeck_coefficient_at_that_power_factor_microvolt_per_K": {"300 K": -149, "600 K": -174, "900 K": -184}, "gap_of_these_bands_eV": 3.98}, "structure": {"cell": {"a": 7.299, "c": 11.274}, "sites": [["Ba", "4a", 0, 0, 0.25], ["Ba", "8h", 0.1825, 0.6825, 0], ["Si", "4b", 0, 0.5, 0.25], ["O", "4c", 0, 0, 0], ["O", "16l", 0.1272, 0.6272, 0.3373]], "relaxed_in": "r²SCAN", "starting_structure": "a measured one from the Crystallography Open Database"}, "ground_state": {"method": "r²SCAN", "program": "dft", "energy_above_hull_meV_per_atom": 0, "magnetic_order": "none"}, "notes_on_the_results": {"notes": ["The bands have a gap of 3.98 eV, against a gap of 4.01 eV without spin–orbit coupling.", "Within 0.3 eV of their bottom, the conduction bands have minima at the zone-boundary point k = (0, 0, 1) (one valley). Here k is in the reciprocal axes of the conventional cell. Valleys with a barrier of under 15 meV between them count as one."]}, "run_times": {"this_property": ["r²SCAN+SOC single point with band energies, 3 runs (18 atoms, 32 k-points): from 26 s (bands at 18 k-points) to 3.6 min (bands at 244 k-points) on 16 vCPUs (AMD EPYC), summing to 5.9 min.", "BoltzTraP2, band interpolation and Boltzmann transport (18 atoms, 15 bands, 340 irreducible k-points): 5 s on 4 vCPUs (Intel Xeon).", "BoltzTraP2, band interpolation and search for valleys (18 atoms, 15 bands, 340 irreducible k-points): 2 s on 4 vCPUs (Intel Xeon).", "Together these used 95 vCPU-minutes."]}}